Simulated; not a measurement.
{"formula": "KNiAl2(PO4)3·2H2O", "space_group": "C2/c", "property": "electronic permittivity and Born charges", "method": {"name": "HSE06 perturbation theory, with the ions held, on the structure from r²SCAN+U (U = 2.4 eV on Ni), in its magnetic order", "program": "dft", "known_error": "In our tests of HSE06 on 15 magnetic insulators, beside four in which it gave no value or didn't finish, the electronic permittivity was typically 6% from the measured one, and no crystal's mean error was much over 10%, except in two compounds of Eu, whose values were 20 and 51% too high, but no tested crystal was molecular or hydrogen-bonded."}, "notes": ["The indices and the reflectance, at normal incidence, hold well below the gap and above the vibrations, and the polarisability is by Clausius and Mossotti's relation. A single permittivity is a mean over directions, and the single index and the reflectance follow from the mean electronic permittivity. The principal indices are listed lowest first, and the birefringence is their spread.", "Tensors have x along a and y in the plane of a and b, and a Born tensor is that of the atom at its site's listed position, with a row for each direction of the field. An element's sites are numbered in the structure's order.", "The structure's stability wasn't tested in HSE06.", "The remaining notes are on the crystal's structure and ground state.", "In our tests on oxides of divalent Mn or Ni, the gap in r²SCAN with a U was mostly too narrow, by up to 1.8 eV.", "r²SCAN+U can choose the wrong magnetic order, or give one to a crystal that really has none."], "caution": "The crystal's structure or ground state is in some doubt; see the notes after the results.", "values": {"electronic_permittivity": 2.45, "refractive_index": 1.57, "principal_refractive_indices": [1.553, 1.565, 1.578], "birefringence": 0.025, "reflectance_below_the_gap": 0.049, "electronic_polarisability_Å3_per_formula_unit": 21.2, "electronic_permittivity_tensor": [[2.45, 0, -0.01], [0, 2.49, 0], [-0.01, 0, 2.41]], "born_charges_e": [{"site": "K", "mean": 1.25, "tensor": [[1.22, 0, -0.02], [0, 1.35, 0], [0.01, 0, 1.18]]}, {"site": "Ni", "mean": 2.07, "tensor": [[2.19, 0, 0.01], [0, 2.13, 0], [0.07, 0, 1.89]]}, {"site": "Al", "mean": 3.07, "tensor": [[3.19, 0.23, -0.34], [-0.34, 2.87, -0.18], [-0.37, 0.07, 3.14]]}, {"site": "H1", "mean": 0.58, "tensor": [[0.35, 0.2, 0.11], [0.15, 0.76, 0.31], [0.11, 0.44, 0.62]]}, {"site": "H2", "mean": 0.55, "tensor": [[0.42, -0.2, -0.05], [-0.25, 0.83, -0.09], [0, -0.17, 0.39]]}, {"site": "P1", "mean": 3.39, "tensor": [[3.25, 0, 0.25], [0, 3.42, 0], [0.1, 0, 3.5]]}, {"site": "P2", "mean": 3.46, "tensor": [[3.61, -0.18, -0.01], [-0.37, 3.36, -0.15], [-0.11, -0.2, 3.41]]}, {"site": "O1", "mean": -1.64, "tensor": [[-1.4, 0.21, -0.47], [0.28, -1.37, 0.56], [-0.47, 0.47, -2.15]]}, {"site": "O2", "mean": -1.64, "tensor": [[-1.93, 0.19, 0.46], [0.19, -1.72, -0.04], [0.48, -0.13, -1.26]]}, {"site": "O3", "mean": -1.56, "tensor": [[-2.39, 0.06, 0.17], [0.22, -1.25, -0.03], [0.21, 0, -1.05]]}, {"site": "O4", "mean": -1.02, "tensor": [[-0.77, 0.01, -0.11], [0.07, -1.1, -0.05], [-0.15, -0.1, -1.2]]}, {"site": "O5", "mean": -1.76, "tensor": [[-1.46, 0.26, -0.48], [0.28, -1.69, 0.45], [-0.43, 0.4, -2.13]]}, {"site": "O6", "mean": -1.7, "tensor": [[-1.73, 0.11, 0.56], [0.23, -1.51, -0.42], [0.57, -0.4, -1.86]]}, {"site": "O7", "mean": -1.68, "tensor": [[-1.23, 0, 0.05], [0, -2.61, 0.37], [0.07, 0.4, -1.2]]}]}, "structure": {"cell": {"a": 13.067, "b": 10.074, "c": 8.709, "beta": 107.88}, "sites": [["K", "4e", 0, 0.1361, 0.25], ["Ni", "4e", 0, 0.7777, 0.25], ["Al", "8f", 0.1712, 0.4234, 0.5724], ["H", "8f", 0.1461, 0.2773, 0.0471], ["H", "8f", 0.1498, 0.127, 0.9985], ["P", "4e", 0, 0.5027, 0.25], ["P", "8f", 0.2086, 0.1247, 0.6751], ["O", "8f", 0.0621, 0.4121, 0.3876], ["O", "8f", 0.0727, 0.3996, 0.6946], ["O", "8f", 0.0963, 0.0957, 0.6822], ["O", "8f", 0.1026, 0.2038, 0.9878], ["O", "8f", 0.2052, 0.4171, 0.1655], ["O", "8f", 0.2257, 0.0462, 0.5332], ["O", "8f", 0.2323, 0.2723, 0.6574]], "relaxed_in": "r²SCAN+U (U = 2.4 eV on Ni)", "starting_structure": "a calculated one from the Materials Project"}, "ground_state": {"method": "r²SCAN+U", "program": "dft", "energy_above_hull_meV_per_atom": 0, "magnetic_order": "ferromagnetic", "kind_of_order_is_decided_in_this_method": false}, "notes_on_the_results": {"notes": ["The remaining notes are on the crystal's structure and ground state.", "The magnetic order is undecided, since the lowest states are too close to rank with confidence."]}, "run_times": {"this_property": ["HSE06 single point (50 atoms, 9 k-points, spin-polarised): 65 s on 16 vCPUs (AMD EPYC).", "HSE06 DFPT permittivity and Born charges with their ground state (50 atoms, 9 k-points, further k-points of its own for the field's response, spin-polarised): 8.1 min on 32 vCPUs (AMD EPYC).", "Together these used 4.6 vCPU-hours."]}}